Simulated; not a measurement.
{"formula": "FrNiPdF5", "space_group": "Imma", "property": "magnetic ground state among collinear orders", "method": {"name": "r²SCAN+U (U = 2.4 eV on Ni)", "program": "dft", "known_error": "On oxides and halides with a U in our tests, it told rightly whether a magnet has a net moment or is an antiferromagnet in 158 of 184, missed measured ordered moments by 0.3 μB on average, and gave an order to 10 of 11 that really have none."}, "notes": ["The moments are spins alone, and a site's is that within a sphere whose radius is about 0.4 of its atom's shortest bond.", "The values with spin–orbit coupling rest on a further run, with no atom moved and the spins started along c. All the others leave it out.", "Nearly all the compounds of Fr from which the hull is built are copies of like elements' compounds, so a missing competing phase is likelier than usual.", "In our tests on five chlorides and bromides, the gap in r²SCAN with a U was up to 1.5 eV too narrow. We have tested no fluoride, whose gap may be several eV too narrow."], "caution": "Some of these results are doubtful; see the notes after them.", "values": {"magnetic_order": "antiferromagnetic", "kind_of_order_is_decided_in_this_method": true, "net_moment_μB_per_formula_unit": 0.0, "site_moments_μB": {"Ni": [1.74, -1.74]}, "with_spin_orbit": {"sizes_of_spin_moments_μB": {"Ni": 1.74}}, "without_it_on_the_same_k_points": {"sizes_of_spin_moments_μB": {"Ni": 1.74}}, "list_of_orders": [{"order": "the ground state's order (spins opposed in all of the Ni–Ni pairs at 3.77 Å, all at 6.24 Å and none at 6.68 Å)", "energy_meV_per_magnetic_atom": -6.8}, {"order": "spins opposed in all of the Ni–Ni pairs at 3.77 Å, half at 6.24 Å and all at 6.68 Å", "energy_meV_per_magnetic_atom": -5.8}, {"order": "spins opposed in all of the Ni–Ni pairs at 3.77 Å, none at 6.24 Å and none at 6.68 Å", "energy_meV_per_magnetic_atom": -4.7}, {"order": "spins opposed in half of the Ni–Ni pairs at 3.77 Å, half at 6.24 Å and all at 6.68 Å", "energy_meV_per_magnetic_atom": -2.4}, {"order": "parallel spins", "energy_meV_per_magnetic_atom": 0}]}, "structure": {"cell": {"a": 6.677, "b": 7.549, "c": 10.549}, "sites": [["Fr", "4e", 0, 0.25, 0.6212], ["Ni", "4a", 0, 0, 0], ["Pd", "4c", 0.25, 0.25, 0.25], ["F", "4e", 0, 0.25, 0.9318], ["F", "16j", 0.221, 0.0635, 0.1205]], "relaxed_in": "r²SCAN+U (U = 2.4 eV on Ni)", "starting_structure": "a guess, made by putting other elements into another crystal's structure, with its cell estimated from like compounds, by learned potentials and a fit to DFT's volumes"}, "ground_state": {"method": "r²SCAN+U", "program": "dft", "energy_above_hull_meV_per_atom": 0}, "notes_on_the_results": {"notes": ["By their coarse meshes of k-points, the list's energies can be several meV off.", "Spins are opposed in all of the Ni–Ni pairs at 3.77 Å. The spins form alternating (011) layers, 3.1 Å apart.", "This is the lowest state found from nine collinear starts. The list's distances and energies, per Ni, are from rougher runs with fewer k-points, on the structure relaxed from parallel spins. With the full k-points, and relaxed only where that promised a gain, this state lies 6.8 meV per Ni below parallel spins. Relaxing this order promised next to no gain, so its structure is the one to which the parallel start relaxed. The list leaves out further states, from −1.4 up."]}}